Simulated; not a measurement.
{"formula": "ScCoGa", "space_group": "P6_3/mmc", "property": "magnetic ordering temperature, exchange couplings and magnons", "method": {"name": "r²SCAN linear response, with a classical Monte Carlo", "program": "The DFT code and UppASD 6.0.2"}, "notes": ["The spins are turned slightly, with all the electrons free to relax, and the energy is mapped on E = −Σ J e·e over pairs of unit vectors, so a positive J favours parallel spins.", "The model leaves out anisotropy, which can hold a collinear order against a small gain.", "The Curie–Weiss temperature is much rougher than an ordering temperature, and can have the wrong sign where couplings compete.", "A coupling's neighbours are the number of such pairs that an atom of its first site has, on average.", "The remaining notes are on the crystal's structure and ground state.", "r²SCAN puts the magnetic metals Cr, Fe and Co too low in energy beside many of their compounds, so one that has been made can seem unstable, most of all where that element is among its competing phases.", "r²SCAN can give a metal moments that are too large, or that the real one lacks, and can choose the wrong order."], "caution": "Some of these results are doubtful; see the notes after them.", "values": {"neel_temperature_K": null, "mean_field_temperature_K": null, "curie_weiss_temperature_K": -251, "model_keeps_the_order": false, "magnon_bandwidth_meV": null, "mean_spins_with_what_they_induce_μB": {"Co": 1.02}, "chief_couplings": [{"pair": "Co–Co", "distance_Å": 3.9, "neighbours": 6, "spins": "67% opposed", "J_meV": -9.9}, {"pair": "Co–Co", "distance_Å": 4.24, "neighbours": 4, "spins": "opposed", "J_meV": -11.0}, {"pair": "Co–Co", "distance_Å": 4.24, "neighbours": 2, "spins": "parallel", "J_meV": -5.8}, {"pair": "Co–Co", "distance_Å": 6.07, "neighbours": 2, "spins": "parallel", "J_meV": 21.8}, {"pair": "Co–Co", "distance_Å": 7.34, "neighbours": 2, "spins": "parallel", "J_meV": 1.5}, {"pair": "Co–Co", "distance_Å": 7.34, "neighbours": 4, "spins": "opposed", "J_meV": 1.0}, {"pair": "Co–Co", "distance_Å": 7.4, "neighbours": 8, "spins": "opposed", "J_meV": 1.1}, {"pair": "Co–Co", "distance_Å": 7.4, "neighbours": 4, "spins": "parallel", "J_meV": 0.5}, {"pair": "Co–Co", "distance_Å": 8.48, "neighbours": 4, "spins": "parallel", "J_meV": 1.9}, {"pair": "Co–Co", "distance_Å": 8.48, "neighbours": 2, "spins": "parallel", "J_meV": 0.5}, {"pair": "Co–Co", "distance_Å": 9.42, "neighbours": 6, "spins": "67% opposed", "J_meV": -2.3}]}, "structure": {"cell": {"a": 4.24, "c": 6.065}, "sites": [["Sc", "2a", 0, 0, 0], ["Co", "2c", "1/3", "2/3", 0.25], ["Ga", "2d", "1/3", "2/3", 0.75]], "relaxed_in": "r²SCAN", "starting_structure": "a calculated one from the Alexandria database"}, "ground_state": {"method": "r²SCAN", "program": "dft", "energy_above_hull_meV_per_atom": 100, "magnetic_order": "antiferromagnetic"}, "notes_on_the_results": {"notes": ["In this calculation it is a metal.", "All of one atom's couplings add up to: Co +106 meV. In such a sum each counts as positive where it favours this order. The model fades them out between 12 and 24 Å, and each sum is of the faded ones, though the chief couplings are given whole. Pairs that the crystal's symmetry relates have different couplings in this order, which no Heisenberg model on a rigid lattice would give. One cause may be that the order strains the cell, so that the pairs' lengths differ from those listed by up to 0.04 Å. The couplings are therefore averaged, and then add up to: Co +94.3 meV. In the model, parallel spins lie 80 meV per spin above this order, with the structure held.", "Cooled in UppASD, the model ends in another collinear order, 9.1 meV per spin below this order. That gain is 16.1% of the cooled state's energy. In that state the Co–Co pairs at 3.90 Å that are parallel in this order have a mean cosine of −1.00, and the Co–Co pairs at 4.24 Å that are opposed in this order have a mean cosine of +1.00. That is for the averaged couplings. With those that were calculated, a small turn lowers this order's energy.", "In a classical Monte Carlo (UppASD) the cooled state orders at 327 K, against 435 K in mean field. Since that state isn't the collinear order that was calculated, neither of its temperatures is given as a value. Couplings from small turns may not hold so far from the calculated order, so they suggest only that turning some spins would lower it. Moments this small change their size as they turn, which the model leaves out, so the temperatures may be wrong by a factor of two or more.", "The response is on a k-mesh of 512 points, with a smearing of 0.1 eV.", "A metal's distant couplings converge slowly. In our test on 142 metals of up to 16 atoms, by the force theorem, a k-mesh 1.5 times as fine, with the couplings faded out by 36 Å, changed the mean-field temperature by a median 1%. It changed those stiffnesses and magnon speeds that we would give as values by a median 3%, and one in ten by over 14%, and it reversed the order's stability against small turns in 9 of the metals.", "The remaining notes are on the crystal's structure and ground state.", "Another structure of this formula, one built by analogy with a form of YCoGa, in space group Pnma, lies 63 meV per atom below the crystal.", "In its magnetic order, a distortion strains the crystal by up to 0.5% and shifts atoms by up to 0.01 Å, which is averaged out in the structure that is given."]}, "run_times": {"this_property": ["r²SCAN single point (12 atoms, 90 k-points, spin-polarised, light settings): 12 s on 4 vCPUs (Intel Xeon).", "r²SCAN single point with exchange couplings (12 atoms, 512 k-points, spin-polarised): 10 min on 16 vCPUs (Intel Xeon).", "UppASD, classical Heisenberg Monte Carlo temperature scan with the model's ground state (4 spins and 2,484 couplings per cell, supercells of some thousands of spins): 5.5 min on 4 vCPUs (AMD EPYC).", "Together these used 3.1 vCPU-hours."]}}